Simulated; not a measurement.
{"formula": "BiMoO4", "space_group": "Cmcm", "property": "vacancy", "of": {"defect": "Mo vacancy", "charge": 0}, "method": {"name": "r²SCAN+U (U = 2.7 eV on Mo) supercell, relaxed in a fixed cell", "program": "dft", "known_error": ""}, "notes": ["The values leave out spin–orbit coupling.", "The remaining notes are on the crystal's structure and ground state.", "r²SCAN+U can choose the wrong magnetic order, or give one to a crystal that really has none.", "A U can give moments to a compound with one d electron that really has none, as it does the metal SrVO₃, and VO₂, whose ions really pair."], "caution": "The crystal's structure or ground state is in some doubt; see the notes after the results.", "values": {"formation_energy_with_its_atom_put_in_its_element_eV": null, "element_as": null, "change_of_net_moment_muB": null}, "structure": {"cell": {"a": 3.87, "b": 15.139, "c": 5.595}, "sites": [["Bi", "4c", 0, 0.3076, 0.25], ["Mo", "4c", 0, 0.0834, 0.25], ["O", "4a", 0, 0, 0], ["O", "4c", 0, 0.5907, 0.25], ["O", "8f", 0, 0.1877, 0.0149]], "relaxed_in": "r²SCAN+U (U = 2.7 eV on Mo)", "starting_structure": "a calculated one from the Alexandria database"}, "ground_state": {"method": "r²SCAN+U", "program": "dft", "energy_above_hull_meV_per_atom": 42, "magnetic_order": "ferromagnetic", "kind_of_order_is_decided_in_this_method": false}, "notes_on_the_results": {"notes": ["Its energy isn't settled. One Mo lies 5.6 Å away, about as far as the supercell reaches, yet its bond to one O, which is 5.8 Å from the defect, goes from 1.95 to 2.23 Å. So the distortion may be that of the defect and its copies together, and a lone one's may differ. The crystal itself has a lower form, into which the defect lets it relax. With the atom put back, the supercell of 48 atoms relaxes to 8 meV per atom under the crystal, or 0.39 eV in all. There O has moved furthest, by 0.09 Å, and to within 0.1 Å the space group is Pm. In a metal, so small a gain may come from the sampling of k-points. It changes the moments of atoms over 5.1 Å away by up to 0.6 μB, so the supercell has left the crystal's magnetic state. In a supercell of 48 atoms that repeats every 9.5 Å, the calculation gave 4.57 eV for the vacancy, against Mo's fitted energy. The vacancy is set against the supercell relaxed without it, which lies 0.39 eV under the undistorted crystal. The cell's net moment changed by −6.00 μB. A lone vacancy's energy in this crystal may be very different, so nothing here counts as a value. A learned potential (PET-OMat) gave DFT its first guess.", "The remaining notes are on the crystal's structure and ground state.", "The magnetic order is undecided, since the lowest states are too close to rank with confidence.", "The crystal comes out as a metal with its U, which suits insulators: a U favours moments, and an order of charges or orbitals that would open a gap can be missed."]}, "run_times": {"this_property": ["The learned potential PET-OMat, relaxations of a supercell with a vacancy (47 atoms, 1 defect position): 44 s on 16 vCPUs (AMD EPYC).", "r²SCAN+U relaxation in a fixed cell, 5 runs (24 k-points, spin-polarised): from 84 s (47 atoms, 11 steps) to 3.5 min (48 atoms, 27 steps) on 16 vCPUs (AMD EPYC), summing to 12 min.", "r²SCAN+U single point, 5 runs (spin-polarised): from 27 s (12 atoms, 864 k-points) to 4.5 min (47 atoms, 6×6×6 k-mesh) on 16 vCPUs (AMD EPYC), summing to 13 min.", "r²SCAN+U single point (12 atoms, 96 k-points, spin-polarised): 19 s on 4 vCPUs (AMD EPYC).", "Together these used 7.0 vCPU-hours.", "Its runs, timed or not, include those on the perfect crystal, but not any shared ones behind its element's energy."]}}